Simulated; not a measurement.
{"formula": "Rb2LiNiCl6", "space_group": "P-3m1", "property": "optical response and colour of a metal", "method": {"name": "r²SCAN+U+rVV10 (U = 2.4 eV on Ni)", "program": "dft", "known_error": "In our tests on 21 metals, its reflectance near 633 nm missed the measured one by 4 percentage points in the median, but by 19 to 28 in copper, TiN and AuAl₂, and in an earlier test by 38 in VN."}, "notes": ["The spectrum is that of independent particles, without local fields or spin–orbit coupling. The free electrons' damping isn't calculated, but taken as 0.1 eV. The transitions between bands are smeared by 0.1 eV, and their lifetimes, which would smooth peaks and dips, are left out.", "A reflectance is a flat surface's at normal incidence, and the colour is that of its mirror reflection in daylight. They and ε are means over polarisations. The film is free-standing and has that mean ε, and the sunlight is AM1.5G. The sphere is far smaller than the wavelength, and a value for a range is a mean over photon energy. The dip is the lowest clear local minimum from 390 to 750 nm, and its place is only rough.", "These are the figures of the magnetic order that is given, and can change much with that order. The plasma energy and colour can be far off if the moments are false.", "The remaining notes are on the crystal's structure and ground state.", "r²SCAN+U+rVV10 can choose the wrong magnetic order, or give one to a crystal that really has none."], "caution": "Some of these results are doubtful; see the notes after them.", "structure": {"cell": {"a": 6.794, "c": 5.929}, "sites": [["Rb", "2d", "1/3", "2/3", 0.257], ["Li", "1a", 0, 0, 0], ["Ni", "1b", 0, 0, 0.5], ["Cl", "6i", 0.1616, 0.8384, 0.7308]], "relaxed_in": "r²SCAN+U+rVV10 (U = 2.4 eV on Ni)", "starting_structure": "a calculated one, made by putting other elements into a structure from the Materials Project or the Crystallography Open Database and relaxing it with the learned potential PET-OMat"}, "values": {"unscreened_plasma_energy_of_free_electrons_eV": null, "polarisation_of_plasmon_and_onset": "none, as they are those of the mean ε", "lowest_plasmon_eV": null, "interband_onset_eV": null, "reflectance_percent": {"450 nm": 15, "550 nm": 7, "633 nm": 5, "650 nm": 5}, "permittivity_at_633_nm": {"ε1": 2.5, "ε2": 0.36}, "dip_in_reflectance": {"wavelength_nm": 410, "reflectance_percent": 6}, "interband_ε2": {"0.5 eV": 3.9, "0.75 eV": 6.2, "1 eV": 1.5, "1.25 eV": 0.47, "1.5 eV": 0.23, "2 eV": 0.32, "3 eV": 0.88, "5 eV": 0.46}, "colour_CIELAB": {"L*": 31, "a*": 4, "b*": -19, "C*": 19}, "sunlight_absorbed_by_an_opaque_piece_percent": 84, "daylight_through_a_10_nm_film_percent": 97, "width_of_hyperbolic_range_eV": 0.17, "absorption_of_a_small_sphere_in_water_um2_per_um3": {"400 to 700 nm": 4.1, "700 to 1350 nm": 9.3}, "mean_interband_ε2_from_800_to_2500_nm": 2.5}, "ground_state": {"method": "r²SCAN+U+rVV10", "program": "dft", "energy_above_hull_meV_per_atom": 44, "magnetic_order": "ferromagnetic", "kind_of_order_is_decided_in_this_method": false}, "notes_on_the_results": {"notes": ["In this method it is a semimetal, whose few free carriers depend on how the Fermi level is smeared. Their plasma energy comes out about 1.0 eV (1.3 across c and 0.1 along c), which is too rough to count as a value, and the plasmon gets none either.", "Up to 8 eV, the mean ε₂ of the transitions between bands has local peaks of 2.3 at 2.8 eV, 2.0 at 3.4 eV, 0.46 at 4.3 eV and 1.9 at 5.4 eV. It is already over 1 at 0.3 eV, the lowest energy that is looked at, so no onset is given. But it falls under 1 higher up. Counting only energies below 5 eV, it stays there longest from 1.06 eV, and that stretch ends at 2.68 eV.", "At 633 nm, depending on the polarisation, it reflects 3% across c and 9% along c, a contrast of 5 points by the unrounded values.", "Between 0.5 and 5 eV, a small sphere of it in water absorbs with its most prominent peak at 0.96 eV, where its cross-section for each volume is 39 μm² per μm³ and ε is −3.0 + 1.9i for the polarisation that absorbs most. The sphere's plasmon needs ε₁ near −3.5 and a small ε₂.", "From 0.39 eV to 0.56 eV the crystal is hyperbolic: ε₁ is negative for one polarisation and positive for another, and in both larger in size than ε₂. The loss matters least at 0.48 eV, where ε is −13 + 7.6i across c and 6.5 + 0.47i along c. Its lower end is set by the negative ε₁, and just beyond it ε is −24 + 24i across c. Its upper end is set by the negative ε₁, and just beyond it ε is −5.8 + 6.4i across c.", "The remaining notes are on the crystal's structure and ground state.", "The magnetic order is undecided, since the lowest states are too close to rank with confidence.", "The crystal comes out as a metal with its U, which suits insulators: a U favours moments, and an order of charges or orbitals that would open a gap can be missed."]}, "run_times": {"this_property": ["r²SCAN+U+rVV10 single point with independent-particle optics (10 atoms, 486 k-points, 114 bands, k·p interpolation between the k-points, spin-polarised): 31 s on 16 vCPUs (AMD EPYC)."]}}